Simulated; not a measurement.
{"material": "amorphous SiO₂/largely crystalline HfO₂ with an oxide layer of 75% P and 25% Ta", "family": "dipole layers between amorphous silica and largely crystalline hafnia", "design": {"dopant": "Ta", "codopant": "P", "share": 75}, "added_cations_1e14_per_cm2": {"P": 5.44, "Ta": 1.81}, "method": "Learned potentials made this structure. NEP89 quenched the two films, and PET-MAD relaxed them, and then, with every mass set to 25 u, melted the middle of the stack at 5000 K, held it at 3200 K for 4.5 ps, cooled it to 1400 K in 9 ps and then to 100 K, and relaxed it. r²SCAN at 500 eV (PAW, Γ point, dipole correction) then relaxed it for up to 12 steps, towards 0.12 eV/Å. Atoms tagged 0 stayed where the potentials put them, and those tagged 2 moved as one body. The undoped stacks' and crystalline oxides' values were calculated beforehand in the DFT code, with the same PAW files. A threshold shift is the vacuum step of a blank, which is the same stack with a layer of HfO₂, less this stack's. In trials with P alone, no chain of bonds joined the silica to the hafnia in 3 of 16 cells. The shift of such a cell is that of two separate faces with the oxide between them, and not of a bonded gate stack.", "check_against_measurements": "This method missed its check: for six elements, differences between mean shifts were 0.32 V off, where 0.25 was allowed and predicting no change gives 0.44. That supports a large change's direction, and not its size. The other quantities are unchecked.", "limits": "There is no silicon channel, gate metal or fixed charge, and the layer was put at the interface by hand. The potentials have no explicit long-range electrostatics. PET-MAD's energies favour large dipoles more than r²SCAN's do, so it probably exaggerates differences between layers. The slab's free faces can set its gap. The melt's height is fixed by an assumed volume for each oxide, which the added thickness mostly repeats.", "note": "This is one small glass. Its step scatters from glass to glass by 0.6 to 1.2 V, depending on the layer, so only the mean of many is a prediction. A state's shares are as the DFT code divides it among the atoms, and another division would give other shares.", "zero_of_the_shifts": "The blank only adds HfO₂ to HfO₂, which should shift nothing, yet its vacuum step lies 0.26 ± 0.05 V from that of the stack with no layer, for an unknown cause. So the zero of these shifts is unsure by about that much, and those from the blank were mostly more negative than the measured ones.", "r2SCAN": {"vacuum_step_hafnia_less_silica_eV": 0.102, "slab_gap_eV": 2.124, "highest_filled_state_shares": {"Si": 0.0, "O": 0.95, "Hf": 0.04, "P": 0.0, "Ta": 0.0}, "lowest_empty_state_shares": {"Si": 0.03, "O": 0.35, "Hf": 0.0, "P": 0.01, "Ta": 0.61}, "threshold_shift_V": -2.185, "largest_force_left_eV_per_angstrom": 0.06, "dopants": {"P": {"effective_coordination_number": 3.91, "oxygen_bond_angstrom": 1.538, "share_of_its_oxygens_on_Si": 0.3, "share_of_its_oxygens_on_Hf": 0.57}, "Ta": {"effective_coordination_number": 4.71, "oxygen_bond_angstrom": 1.919, "share_of_its_oxygens_on_Si": 0.4, "share_of_its_oxygens_on_Hf": 0.5}}, "Si_O_Si_bridges": 40, "oxygens_on_one_Si": 16, "O_O_bonds": 0}, "structure_from_the_learned_potentials": {"cell_angstrom": [10.5, 10.5, 30.0], "elements": "Si Si Si O O Si O Si O O O O O Si O Si O Si O O O Si O O Si O O O O O Si Si Si O Si Si O Si O O O O Si O Si O O O O O Si Si O O O Si Si O O O Si O O Si O O O O O O O O Hf O O O Hf O O O O O O O O O O O Hf Hf O O O O Hf O Hf Hf Hf Hf Hf O O O O Hf O Hf O Hf Hf O O O O Hf O O Hf O Hf Hf Hf O O Hf Hf O Hf Hf O O O O Hf O O O O O O O O O P P O O O P O O O O O Ta O O O O O Ta O P O O O O P O P O", "tags": "1000001001111010101000100000111111001100000110100011111111101111011010001222122122122221111112211121212112121222112111222112211122122121112212211111111111111111111111111111", "positions_angstrom": [[8.344, 5.577, 10.539], [4.351, 6.326, 8.68], [2.448, 8.462, 7.831], [2.838, 4.144, 5.991], [7.627, 9.33, 5.133], [5.653, 1.527, 7.58], [5.192, 0.714, 8.887], [7.677, 0.293, 5.827], [6.146, 0.677, 6.261], [1.131, 5.972, 13.032], [0.169, 7.884, 11.51], [4.306, 6.216, 10.331], [9.332, 5.662, 11.807], [7.079, 5.138, 5.933], [3.686, 8.829, 13.302], [1.261, 4.443, 6.24], [0.905, 5.902, 10.125], [0.442, 7.311, 6.181], [4.861, 9.544, 10.953], [1.574, 8.473, 6.447], [0.241, 3.421, 5.439], [9.214, 2.897, 5.756], [7.899, 1.647, 12.619], [8.537, 1.519, 5.097], [8.112, 7.9, 5.763], [5.745, 7.101, 8.521], [7.882, 7.853, 7.384], [10.353, 6.924, 7.632], [9.243, 4.862, 9.342], [0.69, 2.532, 10.375], [2.171, 10.259, 9.226], [0.13, 1.184, 9.768], [0.324, 6.298, 11.612], [0.622, 10.44, 10.819], [7.291, 6.694, 8.373], [4.309, 4.074, 6.669], [2.964, 0.731, 13.061], [0.138, 9.378, 12.009], [3.362, 9.729, 8.179], [4.557, 2.524, 6.982], [8.149, 4.062, 5.372], [8.451, 0.153, 7.245], [8.473, 1.536, 8.114], [1.058, 0.722, 8.52], [4.662, 0.539, 10.364], [7.405, 5.312, 7.525], [1.582, 8.702, 9.219], [3.285, 7.091, 7.745], [7.002, 2.208, 8.183], [9.685, 7.836, 5.329], [5.113, 8.958, 12.435], [9.16, 0.757, 13.175], [8.043, 6.976, 9.774], [5.806, 7.537, 12.172], [5.371, 1.535, 11.418], [1.793, 0.212, 16.592], [3.97, 4.025, 13.103], [9.047, 1.179, 9.578], [7.904, 10.068, 19.071], [4.376, 4.826, 8.104], [5.468, 6.079, 11.483], [6.81, 5.214, 11.009], [4.868, 5.284, 12.734], [0.12, 5.562, 8.696], [0.984, 4.418, 7.86], [3.009, 0.702, 10.317], [4.937, 2.893, 13.747], [9.368, 2.627, 7.354], [0.124, 1.269, 12.946], [7.318, 6.586, 5.199], [1.026, 5.926, 5.603], [5.529, 4.662, 5.744], [3.874, 1.198, 19.346], [3.852, 6.42, 23.081], [6.34, 1.174, 24.84], [3.852, 9.92, 23.083], [6.374, 2.798, 20.684], [6.382, 6.421, 22.883], [1.135, 6.416, 22.904], [4.121, 5.617, 16.942], [6.339, 4.672, 24.837], [3.54, 1.167, 24.901], [5.029, 1.194, 21.151], [8.779, 8.168, 24.903], [1.094, 4.667, 24.86], [6.339, 8.177, 24.833], [9.109, 2.914, 23.089], [7.574, 1.05, 21.174], [6.476, 9.783, 20.751], [6.369, 9.09, 17.707], [2.344, 8.378, 20.486], [0.438, 4.638, 21.167], [8.957, 0.576, 14.775], [6.381, 9.928, 22.879], [2.391, 6.418, 24.484], [9.742, 5.04, 17.464], [1.432, 6.482, 20.858], [0.016, 3.14, 17.018], [10.227, 1.165, 23.384], [8.921, 1.174, 19.711], [7.632, 9.919, 24.468], [5.231, 8.178, 21.294], [1.136, 9.919, 22.903], [5.038, 2.9, 19.029], [5.622, 4.656, 21.197], [2.391, 2.916, 24.483], [4.472, 8.072, 17.744], [10.224, 4.665, 23.386], [7.895, 8.503, 21.33], [7.632, 6.418, 24.47], [2.391, 9.918, 24.484], [9.108, 9.916, 23.087], [0.707, 9.523, 16.891], [8.296, 6.206, 20.18], [6.384, 2.917, 22.881], [1.097, 2.808, 20.665], [2.628, 2.962, 19.412], [10.348, 1.262, 21.265], [7.632, 2.915, 24.47], [3.539, 8.168, 24.9], [4.97, 4.67, 23.364], [3.752, 4.557, 18.748], [6.447, 6.541, 20.718], [1.136, 2.912, 22.901], [3.855, 2.919, 23.085], [8.953, 8.035, 19.706], [1.712, 2.097, 11.985], [6.821, 1.818, 15.03], [4.969, 8.172, 23.362], [4.972, 1.17, 23.364], [5.881, 10.113, 13.32], [1.095, 8.169, 24.861], [8.778, 4.665, 24.901], [2.866, 0.439, 17.74], [10.225, 8.168, 23.386], [3.016, 5.584, 20.202], [0.345, 6.644, 19.103], [10.48, 8.071, 21.302], [1.096, 1.169, 24.861], [8.782, 1.164, 24.902], [10.414, 9.865, 19.51], [9.109, 6.417, 23.091], [3.538, 4.669, 24.899], [5.329, 10.324, 18.931], [0.477, 5.872, 17.769], [7.952, 1.133, 15.815], [5.413, 5.925, 18.864], [1.091, 1.63, 16.239], [7.34, 10.461, 16.515], [1.29, 4.664, 13.935], [7.88, 2.843, 19.452], [9.143, 9.788, 12.456], [8.739, 2.127, 16.676], [0.029, 2.478, 18.897], [9.172, 8.184, 17.534], [6.1, 1.503, 13.188], [6.806, 7.991, 19.219], [3.22, 3.376, 11.857], [2.317, 0.802, 20.646], [2.836, 4.547, 14.196], [1.617, 4.823, 17.796], [1.199, 9.753, 20.835], [1.289, 9.364, 13.198], [5.1, 6.688, 17.479], [2.605, 10.055, 15.231], [0.75, 7.012, 16.72], [0.564, 4.548, 15.236], [9.878, 8.353, 15.054], [2.628, 9.909, 13.714], [6.348, 7.091, 16.691], [10.254, 8.321, 16.478], [0.839, 3.579, 12.992]]}, "structure_after_r2SCAN": {"cell_angstrom": [10.5, 10.5, 30.0], "elements": "Si Si Si O O Si O Si O O O O O Si O Si O Si O O O Si O O Si O O O O O Si Si Si O Si Si O Si O O O O Si O Si O O O O O Si Si O O O Si Si O O O Si O O Si O O O O O O O O Hf O O O Hf O O O O O O O O O O O Hf Hf O O O O Hf O Hf Hf Hf Hf Hf O O O O Hf O Hf O Hf Hf O O O O Hf O O Hf O Hf Hf Hf O O Hf Hf O Hf Hf O O O O Hf O O O O O O O O O P P O O O P O O O O O Ta O O O O O Ta O P O O O O P O P O", "tags": "1000001001111010101000100000111111001100000110100011111111101111011010001222122122122221111112211121212112121222112111222112211122122121112212211111111111111111111111111111", "positions_angstrom": [[8.347, 5.6, 10.55], [4.351, 6.326, 8.68], [2.448, 8.462, 7.831], [2.838, 4.144, 5.991], [7.627, 9.33, 5.133], [5.653, 1.527, 7.58], [5.196, 0.7, 8.871], [7.677, 0.293, 5.827], [6.146, 0.677, 6.261], [1.156, 6.043, 13.036], [0.154, 7.915, 11.498], [4.307, 6.242, 10.323], [9.332, 5.709, 11.811], [7.079, 5.138, 5.933], [3.824, 8.875, 13.358], [1.261, 4.443, 6.24], [0.906, 5.92, 10.127], [0.442, 7.311, 6.181], [4.878, 9.569, 10.96], [1.574, 8.473, 6.447], [0.241, 3.421, 5.439], [9.214, 2.897, 5.756], [8.068, 1.723, 12.68], [8.537, 1.519, 5.097], [8.112, 7.9, 5.763], [5.745, 7.101, 8.521], [7.882, 7.853, 7.384], [10.353, 6.924, 7.632], [9.24, 4.875, 9.346], [0.676, 2.516, 10.369], [2.203, 10.265, 9.239], [0.128, 1.158, 9.784], [0.331, 6.33, 11.625], [0.659, 10.482, 10.885], [7.291, 6.694, 8.373], [4.309, 4.074, 6.669], [3.043, 0.746, 13.034], [0.208, 9.381, 12.065], [3.362, 9.729, 8.179], [4.557, 2.524, 6.982], [8.149, 4.062, 5.372], [8.451, 0.153, 7.245], [8.473, 1.536, 8.114], [1.061, 0.698, 8.539], [4.707, 0.568, 10.376], [7.405, 5.312, 7.525], [1.596, 8.709, 9.232], [3.285, 7.091, 7.745], [7.002, 2.208, 8.183], [9.685, 7.836, 5.329], [5.205, 9.005, 12.438], [9.294, 0.81, 13.304], [8.047, 6.989, 9.764], [5.862, 7.566, 12.149], [5.49, 1.554, 11.376], [1.859, 0.201, 16.624], [4.003, 4.011, 13.049], [9.05, 1.15, 9.565], [7.967, 10.025, 19.065], [4.376, 4.826, 8.104], [5.47, 6.115, 11.481], [6.806, 5.234, 11.004], [4.815, 5.34, 12.709], [0.12, 5.563, 8.712], [0.984, 4.418, 7.86], [3.046, 0.72, 10.307], [5.064, 2.954, 13.672], [9.368, 2.627, 7.354], [0.277, 1.318, 13.159], [7.318, 6.586, 5.199], [1.026, 5.926, 5.603], [5.529, 4.662, 5.744], [3.96, 1.137, 19.39], [3.952, 6.351, 23.118], [6.439, 1.104, 24.877], [3.952, 9.85, 23.12], [6.462, 2.735, 20.724], [6.482, 6.351, 22.921], [1.234, 6.347, 22.942], [4.211, 5.536, 16.977], [6.438, 4.602, 24.875], [3.64, 1.097, 24.938], [5.112, 1.132, 21.181], [8.879, 8.098, 24.941], [1.194, 4.597, 24.898], [6.439, 8.107, 24.871], [9.208, 2.844, 23.126], [7.66, 0.981, 21.216], [6.546, 9.722, 20.792], [6.428, 9.027, 17.756], [2.416, 8.305, 20.522], [0.513, 4.566, 21.198], [8.966, 0.553, 14.866], [6.481, 9.858, 22.917], [2.491, 6.348, 24.521], [9.787, 5.02, 17.436], [1.494, 6.408, 20.886], [0.046, 3.093, 17.101], [10.326, 1.095, 23.421], [8.99, 1.096, 19.764], [7.732, 9.849, 24.505], [5.327, 8.109, 21.324], [1.236, 9.849, 22.94], [5.127, 2.823, 19.066], [5.695, 4.589, 21.212], [2.49, 2.846, 24.521], [4.53, 7.991, 17.778], [10.323, 4.595, 23.423], [7.997, 8.464, 21.333], [7.732, 6.348, 24.508], [2.491, 9.848, 24.522], [9.208, 9.846, 23.124], [0.822, 9.473, 16.919], [8.388, 6.144, 20.195], [6.483, 2.847, 22.918], [1.181, 2.74, 20.718], [2.706, 2.911, 19.465], [10.442, 1.194, 21.299], [7.731, 2.845, 24.507], [3.639, 8.098, 24.937], [5.07, 4.6, 23.402], [3.851, 4.48, 18.794], [6.54, 6.475, 20.751], [1.236, 2.842, 22.939], [3.954, 2.849, 23.122], [9.04, 7.974, 19.724], [1.731, 2.099, 11.969], [6.849, 1.831, 15.04], [5.069, 8.102, 23.399], [5.071, 1.1, 23.401], [6.033, 10.163, 13.257], [1.195, 8.099, 24.898], [8.878, 4.595, 24.939], [2.958, 0.435, 17.741], [10.324, 8.098, 23.423], [3.072, 5.527, 20.202], [0.444, 6.568, 19.094], [10.559, 7.992, 21.326], [1.195, 1.1, 24.898], [8.881, 1.094, 24.94], [10.492, 9.8, 19.541], [9.209, 6.347, 23.129], [3.638, 4.599, 24.936], [5.373, 10.23, 18.985], [0.544, 5.816, 17.751], [7.941, 1.132, 15.877], [5.501, 5.865, 18.898], [1.114, 1.599, 16.284], [7.265, 10.479, 16.543], [1.274, 4.655, 13.839], [7.972, 2.78, 19.501], [9.259, 9.863, 12.551], [8.731, 2.109, 16.742], [0.099, 2.413, 18.933], [9.263, 8.157, 17.513], [6.246, 1.562, 13.162], [6.899, 7.934, 19.248], [3.29, 3.31, 11.806], [2.398, 0.726, 20.665], [2.814, 4.455, 14.112], [1.656, 4.737, 17.749], [1.277, 9.681, 20.875], [1.434, 9.323, 13.154], [5.174, 6.618, 17.515], [2.66, 10.093, 15.225], [0.834, 6.958, 16.709], [0.529, 4.464, 15.109], [10.025, 8.349, 15.051], [2.727, 9.934, 13.718], [6.418, 7.028, 16.727], [10.365, 8.286, 16.472], [0.831, 3.709, 12.739]]}, "run_times": ["melt and quench of 2 cells with the learned potential PET-MAD, 64 runs (172 atoms): 2,113 to 5,304 s each on 4 vCPUs (AMD EPYC, Intel Xeon).", "r²SCAN relaxation, 128 runs (172 atoms): 117 to 1,075 s each on 16 vCPUs (AMD EPYC, Intel Xeon).", "HSE06 single point, 4 runs (172 atoms): 440 to 732 s each on 16 vCPUs (AMD EPYC, Intel Xeon)."]}